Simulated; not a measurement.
{"formula": "Na3PdAs3", "space_group": "C2/m", "property": "band gap", "method": {"name": "HSE06, without phonons or spin–orbit coupling", "program": "dft", "known_error": "In our tests HSE06 closed several narrow gaps, of up to 0.3 eV, and an optical one of 0.75 eV. A zero can also be false where the real crystal has a lower symmetry."}, "structure": {"cell": {"a": 10.569, "b": 4.431, "c": 13.506, "beta": 110.82}, "sites": [["Na", "4i", 0.0225, 0, 0.3722], ["Na", "4i", 0.1016, 0, 0.9189], ["Na", "4i", 0.2441, 0, 0.2279], ["Pd", "4i", 0.2532, 0, 0.5924], ["As", "4i", 0.3756, 0, 0.4602], ["As", "4i", 0.3929, 0, 0.9235], ["As", "4i", 0.4581, 0, 0.7668]], "relaxed_in": "r²SCAN", "starting_structure": "a calculated one from the Alexandria database"}, "values": {"band_gap_eV": 0.0}, "ground_state": {"method": "r²SCAN", "program": "dft", "energy_above_hull_meV_per_atom": 43, "band_gap_eV": 0.0, "magnetic_order": "none"}, "run_times": {"this_property": ["HSE06 single point with band energies (14 atoms, 54 k-points, bands at 10 k-points): 44 s on 16 vCPUs (AMD EPYC)."]}}